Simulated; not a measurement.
{"material": "Fm-3m VN(100) on P-3m1 PtTe₂(0001)", "family": "joints between two conductors", "design": {"substrate": "PtTe2", "film": "VN", "fit": 1}, "method": "One abrupt interface between two stoichiometric slabs in vacuum, at 0 K, with the film strained to the substrate. Indices are on the axes of each space group's standard setting. Each crystal was relaxed beforehand in r²SCAN+rVV10 in VASP. The learned potential PET-MAD ranked its faces and endings, and with D3 chose the arrangement, and but for magnetic metals and some other magnets set the film's thinning and inner displacements and each slab's far face, which DFT holds as they are. r²SCAN+rVV10 in our DFT code (PAW, 480 eV, dipole correction) relaxed up to 6 Å on each side of the interface, and the same atoms of each slab alone, for up to three pairs of endings. The values are those of the pair with the highest work of separation less the cost of its two cuts, which is the potential's less what the bare slabs gain in DFT.", "check_against_measurements": {"summary": "The works were compared with published values for 30 pairs. The 6 pairs of solid elements, whose values rest on estimated surface energies, were 0.27 J/m² off (root mean square), but the 24 of a metal on a carbide, nitride or boride, mostly measured as liquid drops and then raised by 28% (the median by which the solid metals' calculated surface energies exceed their liquids' measured surface tensions), were 1.3 J/m² too high on average, and their differences hardly beat predicting none (1.15 against 1.26 J/m²). The work functions of 41 faces, nearly all of elements, were 0.31 eV off, and 0.11 eV too low on average. Works between other compounds, and the distance, are unchecked. About a fifth of the library was added after this comparison: most of its magnets, ordered alloys and semimetals, every crystal of over 24 atoms, and those with Pr, Nd or a noble gas.", "properties": {"work of separation": {"bar": "missed, with an error in a change of 1.18 J/m², against a bar of 0.45 and 1.44 for predicting no change", "least_change_taken_as_resolved": "1.45 J/m²"}, "contact potential": {"bar": "missed, with an error in a change of 0.41 eV, against a bar of 0.30 and 0.82 for predicting no change", "least_change_taken_as_resolved": "0.45 eV"}}}, "warnings": ["VN is taken to have no magnetic order, and so has no spin here, whether or not r²SCAN would give it a moment.", "Nothing tests how far the two crystals would react in time, or whether this interface could be grown. Other faces, endings or oxygen contents can give very different values."], "substrate": {"formula": "PtTe2", "space_group": "P-3m1", "lattice_lengths_A": [4.042, 4.042, 5.304], "face": "(0001)", "cells_in_the_ending": 1, "outer_planes_before_relaxing": "Te, Pt at 1.4 Å, Te at 2.7 Å", "on_the_relaxed_bare_face": "each element's outermost atom lies at a depth of 0.0 Å for Te and 1.4 Å for Pt", "bare_work_function_eV": 4.49}, "film": {"formula": "VN", "space_group": "Fm-3m", "lattice_lengths_A": [4.099, 4.099, 4.099], "face": "(100)", "cells_in_the_ending": 1, "outer_planes_before_relaxing": "VN, VN at 2.0 Å", "on_the_relaxed_bare_face": "each element's outermost atom lies at a depth of 0.0 Å for N and 0.3 Å for V", "note": "The lattice lengths are the unstrained crystal's, and the bare levels the strained film's.", "bare_work_function_eV": 3.69}, "fit": "5 cells of VN(100) on 3 of PtTe₂(0001), with [001] along [11-20], in 42.5 Å² and 87 atoms; the film is strained by +2.5% and −1.4% in the plane and +0.0% along its normal", "values": {"work_of_separation_J_per_m2": 0.71, "shortest_distance_across_A": 2.87, "contact_potential_eV": -0.8}, "standard_errors": {}, "definitions": {"work_of_separation_J_per_m2": "The energy to part the interface into two relaxed slabs, with the film still strained.", "shortest_distance_across_A": "The shortest distance between an atom of the substrate and one of the film.", "contact_potential_eV": "The film's work function less the substrate's, on the bare faces that join."}, "search": ["the learned potential PET-MAD, with D3's dispersion, relaxed 32 placings, and has a work of separation of 0.96 J/m² for this one", "PtTe₂ ends, before relaxing and in one cell of its face, in Te, Pt at 1.4 Å, Te at 2.7 Å", "VN ends, before relaxing and in one cell of its face, in VN, VN at 2.0 Å"], "other_endings": [], "bonding": "shortest distance across 2.87 Å (V–Te, the film's atom first); contacts within 1.17 times their covalent radii and 0.7 Å of both atoms' shortest: V–Te 7.1 per nm² at 2.87–3.36 Å", "structure": {"cell_A": [[4.042, 0.0, 0.0], [-2.021, 10.503, 0.0], [0.0, 0.0, 40.32]], "symbols": "Te Pt Te Te Pt Te Te Pt Te Te Pt Te Te Pt Te Te Pt Te Te Pt Te Te Pt Te Te Pt Te V N V N V N V N V N V N V N V N V N V N V N V N V N V N V N V N V N V N V N V N V N V N V N V N V N V N V N V N V N V N", "substrate_atoms": 27, "positions_from_the_learned_potential_A": [[2.02, 1.16, 6.88], [2.02, 10.5, 8.26], [-0.0, 2.33, 9.62], [2.02, 1.17, 12.27], [0.0, 0.0, 13.63], [-0.0, 2.33, 15.0], [2.03, 1.19, 17.59], [0.01, 0.0, 18.93], [0.0, 2.22, 20.38], [-0.0, 4.66, 6.88], [2.02, 3.5, 8.26], [2.02, 5.83, 9.62], [-0.0, 4.67, 12.27], [2.02, 3.5, 13.63], [2.02, 5.83, 15.0], [0.0, 4.63, 17.67], [2.02, 3.49, 19.07], [2.03, 5.94, 20.3], [2.02, 8.16, 6.88], [-0.0, 7.0, 8.26], [-0.0, 9.33, 9.62], [2.02, 8.17, 12.27], [-0.0, 7.0, 13.63], [-0.0, 9.34, 15.0], [2.03, 8.18, 17.54], [0.01, 7.02, 18.9], [0.01, 9.38, 20.31], [-0.02, 3.38, 33.2], [-0.02, 1.29, 33.44], [2.0, 3.39, 31.4], [-0.01, 3.39, 31.29], [-0.02, 3.39, 29.27], [2.0, 3.39, 29.27], [1.97, 3.68, 27.35], [-0.03, 3.49, 27.22], [-0.03, 3.36, 25.15], [2.0, 3.58, 25.26], [2.02, 3.53, 23.34], [0.0, 3.67, 23.14], [-0.02, 7.58, 33.2], [-0.02, 5.49, 33.44], [2.0, 7.59, 31.4], [-0.01, 7.59, 31.29], [-0.02, 7.59, 29.27], [2.0, 7.59, 29.27], [2.13, 7.91, 27.37], [0.05, 7.74, 27.23], [0.09, 7.76, 25.12], [2.09, 7.75, 25.26], [1.98, 7.66, 23.29], [-0.02, 7.62, 23.06], [2.0, 5.48, 33.2], [2.01, 3.39, 33.44], [-0.02, 5.49, 31.4], [2.01, 5.49, 31.29], [2.0, 5.49, 29.27], [-0.02, 5.49, 29.27], [0.1, 5.56, 27.31], [2.08, 5.71, 27.26], [1.96, 5.77, 25.2], [-0.01, 5.61, 25.27], [0.05, 5.7, 23.38], [2.04, 5.61, 23.26], [2.0, 1.28, 33.2], [-0.02, 9.69, 33.44], [-0.02, 1.29, 31.4], [2.01, 1.29, 31.29], [2.0, 1.29, 29.27], [-0.02, 1.29, 29.27], [0.04, 1.38, 27.28], [2.03, 1.47, 27.2], [2.03, 1.53, 25.04], [0.0, 1.34, 25.14], [-0.0, 1.72, 23.16], [2.02, 1.52, 23.06], [2.0, 9.69, 33.2], [2.01, 7.59, 33.44], [-0.02, 9.69, 31.4], [2.01, 9.69, 31.29], [2.0, 9.69, 29.27], [-0.02, 9.69, 29.27], [-0.09, 9.93, 27.33], [1.96, 9.86, 27.19], [1.96, 9.72, 24.99], [-0.02, 9.85, 25.14], [0.01, 9.54, 23.15], [2.01, 9.74, 23.05]], "relaxed_positions_A": [[2.02, 1.16, 6.88], [2.02, 10.5, 8.26], [-0.0, 2.33, 9.62], [2.02, 1.17, 12.27], [0.0, 0.0, 13.63], [0.0, 2.33, 15.0], [2.02, 1.14, 17.53], [-0.01, -0.06, 18.87], [-0.01, 2.17, 20.31], [-0.0, 4.66, 6.88], [2.02, 3.5, 8.26], [2.02, 5.83, 9.62], [0.0, 4.67, 12.27], [2.02, 3.5, 13.63], [2.02, 5.83, 15.0], [-0.0, 4.59, 17.59], [2.01, 3.44, 18.99], [2.01, 5.9, 20.23], [2.02, 8.16, 6.88], [-0.0, 7.0, 8.26], [-0.0, 9.33, 9.62], [2.02, 8.17, 12.27], [0.0, 7.0, 13.63], [0.0, 9.34, 15.0], [2.01, 8.14, 17.45], [-0.01, 6.98, 18.81], [-0.01, 9.29, 20.23], [-0.01, 3.32, 33.19], [-0.01, 1.23, 33.43], [2.01, 3.33, 31.39], [-0.01, 3.33, 31.29], [-0.01, 3.33, 29.26], [2.01, 3.33, 29.26], [2.12, 3.5, 27.29], [0.05, 3.23, 27.21], [-0.03, 3.11, 25.15], [2.0, 3.38, 25.23], [2.02, 3.45, 23.36], [-0.01, 3.47, 23.11], [-0.01, 7.52, 33.19], [-0.01, 5.43, 33.43], [2.01, 7.53, 31.39], [-0.01, 7.53, 31.29], [-0.01, 7.53, 29.26], [2.01, 7.53, 29.26], [2.0, 7.69, 27.29], [-0.03, 7.53, 27.23], [-0.01, 7.52, 25.13], [2.01, 7.62, 25.18], [2.0, 7.35, 23.26], [-0.02, 7.4, 23.01], [2.01, 5.42, 33.19], [2.01, 3.33, 33.43], [-0.01, 5.43, 31.39], [2.01, 5.43, 31.29], [2.01, 5.43, 29.26], [-0.01, 5.43, 29.26], [-0.13, 5.24, 27.32], [1.95, 5.54, 27.24], [2.0, 5.57, 25.19], [-0.02, 5.43, 25.25], [-0.02, 5.47, 23.35], [2.0, 5.39, 23.12], [2.01, 1.22, 33.19], [-0.01, 9.63, 33.43], [-0.01, 1.23, 31.39], [2.01, 1.23, 31.29], [2.01, 1.23, 29.26], [-0.01, 1.23, 29.26], [0.04, 1.08, 27.33], [2.04, 1.26, 27.19], [2.05, 1.13, 25.06], [0.01, 1.18, 25.16], [-0.02, 1.53, 23.15], [2.01, 1.34, 23.08], [2.01, 9.62, 33.19], [2.01, 7.53, 33.43], [-0.01, 9.63, 31.39], [2.01, 9.63, 31.29], [2.01, 9.63, 29.26], [-0.01, 9.63, 29.26], [-0.05, 9.67, 27.3], [1.99, 9.64, 27.17], [1.98, 9.74, 24.91], [-0.03, 9.62, 25.11], [-0.02, 9.29, 23.1], [2.0, 9.55, 23.03]], "largest_force_eV_per_A": 0.056}, "run_times": ["structure search with the learned potential PET-MAD and D3 (87 atoms): 224 s on 16 vCPUs (AMD EPYC).", "r²SCAN+rVV10 relaxation of a slab in our DFT code, 5 runs (27 to 87 atoms): 29 to 449 s each on 16 vCPUs (AMD EPYC).", "r²SCAN+rVV10 single point of a slab in our DFT code, 3 runs (27 to 87 atoms): 30 to 142 s each on 16 vCPUs (AMD EPYC)."]}